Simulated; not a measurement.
{"formula": "Ca2Ag2Al3", "space_group": "C2/m", "property": "optical response and colour of a metal", "method": {"name": "r²SCAN", "program": "dft", "known_error": "In our tests on 21 metals, its reflectance near 633 nm missed the measured one by 4 percentage points in the median, but by 19 to 28 in copper, TiN and AuAl₂, and in an earlier test by 38 in VN."}, "notes": ["The spectrum is that of independent particles, without local fields or spin–orbit coupling. The free electrons' damping isn't calculated, but taken as 0.1 eV. The transitions between bands are smeared by 0.1 eV, and their lifetimes, which would smooth peaks and dips, are left out.", "A reflectance is a flat surface's at normal incidence, and the colour is that of its mirror reflection in daylight. They and ε are means over polarisations. The film is free-standing and has that mean ε, and the sunlight is AM1.5G. The sphere is far smaller than the wavelength, and a value for a range is a mean over photon energy.", "r²SCAN puts the filled d bands of Ag too high, so any transitions from them begin too low, in a true metal by some tenths of an eV.", "The lowest plasmon is taken as the first energy at which ε₁ rises through zero with an ε₂ under 2, or under 5 if that zero is sharp. The strongest peak of energy loss can lie far higher. Over 8 eV ε₁ often grazes zero, so the plasmon can be many eV wide, and another zero could have counted. Its energy hasn't been tested against measurement."], "values": {"unscreened_plasma_energy_of_free_electrons_eV": 4.61, "least_unscreened_plasma_energy_over_polarisations_eV": 4.36, "polarisation_of_plasmon_and_onset": "none, as they are those of the mean ε", "lowest_plasmon_eV": 12.18, "interband_onset_eV": null, "reflectance_percent": {"450 nm": 59, "550 nm": 60, "633 nm": 61, "650 nm": 61}, "permittivity_at_633_nm": {"ε1": -7.6, "ε2": 17}, "interband_ε2": {"0.5 eV": 81, "0.75 eV": 53, "1 eV": 31, "1.25 eV": 23, "1.5 eV": 20, "2 eV": 17, "3 eV": 9.3, "5 eV": 4.3}, "plasmonic_quality_−ε1/ε2_at_633_nm": 0.44, "colour_CIELAB": {"L*": 82, "a*": 1, "b*": 1, "C*": 1}, "sunlight_absorbed_by_an_opaque_piece_percent": 35, "daylight_through_a_10_nm_film_percent": 27, "width_of_hyperbolic_range_eV": 0.0, "absorption_of_a_small_sphere_in_water_um2_per_um3": {"400 to 700 nm": 19, "700 to 1350 nm": 5.6}, "mean_interband_ε2_from_800_to_2500_nm": 38}, "structure": {"cell": {"a": 10.608, "b": 4.468, "c": 7.054, "beta": 116.69}, "sites": [["Ca", "4i", 0.3487, 0, 0.2257], ["Ag", "4i", 0.368, 0, 0.7743], ["Al", "2a", 0, 0, 0], ["Al", "4i", 0.112, 0, 0.4321]], "relaxed_in": "r²SCAN", "starting_structure": "a calculated one from the Alexandria database"}, "ground_state": {"method": "r²SCAN", "program": "dft", "energy_above_hull_meV_per_atom": 50, "magnetic_order": "none"}, "notes_on_the_results": {"notes": ["The free electrons' plasma energy is 4.61 eV (4.8 along b, 4.6 at 42° from a and 4.4 at 15° from c). With the transitions between bands, the lowest plasmon lies at 12.18 eV, where the mean ε₁ rises through zero and ε₂, with the free electrons' part, is 0.58.", "The mean ε₂ of the transitions between bands is already over 1 at 0.3 eV, the lowest energy that is looked at, so no onset is given. A clear window, in which it stays under 1 just above the plasmon, is looked for only where the plasmon lies under 5 eV.", "At 633 nm, by axis, ε is −12 + 19i at 44° from a, −7.6 + 17i along b and −3.0 + 16i at 17° from c. Depending on the polarisation, the reflectance runs from 54 to 67%, a contrast of 13 points.", "The absorption of a small sphere of it in water has no strong, clear peak between 0.5 and 5 eV, but rises to 119 μm² per μm³ by 5 eV. The sphere's plasmon needs ε₁ near −3.5 and a small ε₂."]}, "run_times": {"this_property": ["r²SCAN single point with independent-particle optics (7 atoms, 450 k-points, 88 bands, k·p interpolation between the k-points): 1.8 min on 4 vCPUs (AMD EPYC)."]}}